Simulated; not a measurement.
{"formula": "Hf2TiPd4Sb4", "space_group": "I-42m", "property": "band gap under pressure", "method": {"name": "r²SCAN, from cells of slightly less and more volume with the shape and atoms relaxed, at 0 K", "program": "dft", "known_error": "In our tests of r²SCAN on nine mostly stiff crystals without moments, the gap's dE/d ln V was on average 1.0 eV from the measured one and its dE/dP 7 meV per GPa, though a soft crystal's error per GPa can be many times that."}, "notes": ["The slopes leave out spin–orbit coupling, which can change them."], "caution": "The crystal's structure or ground state is in some doubt; see the notes after the results.", "structure": {"cell": {"a": 6.278, "c": 12.354}, "sites": [["Hf", "4d", 0, 0.5, 0.25], ["Ti", "2a", 0, 0, 0], ["Pd", "8i", 0.2343, 0.2343, 0.1268], ["Sb", "4c", 0, 0.5, 0], ["Sb", "4e", 0, 0, 0.2635]], "relaxed_in": "r²SCAN", "starting_structure": "a calculated one from the Open Quantum Materials Database"}, "values": {"gap_slope_with_pressure_meV_per_GPa": 10.5, "gap_slope_with_log_volume_eV": -1.21, "least_direct_gap_slope_with_log_volume_eV": -1.18, "hydrostatic_bulk_modulus_GPa": 116}, "ground_state": {"method": "r²SCAN", "program": "dft", "energy_above_hull_meV_per_atom": 4, "band_gap_eV": 0.7, "band_gap_with_spin_orbit_eV": 0.71, "magnetic_order": "none"}, "notes_on_the_results": {"notes": ["With 2% less and more volume (steps of 0.02 in ln V), and the shape and atoms relaxed, the pressure changes by +2.42 and −2.20 GPa, which is a bulk modulus of 116 GPa. Each 1% of volume changes a by 0.34% and c by 0.33%.", "The r²SCAN gap changes by +24 meV when squeezed and by −25 meV when stretched, so dE/d ln V is −1.21 eV and dE/dP is 10.5 meV per GPa.", "The least direct gap changes by +23 meV when squeezed and by −24 meV when stretched, so its dE/d ln V is −1.18 eV and its dE/dP is 10.2 meV per GPa.", "The remaining notes are on the crystal's structure and ground state.", "Without spin–orbit coupling, a narrow gap in r²SCAN of a compound of Sb, Te, Hg or Tl can be too wide as well as too narrow."]}, "run_times": {"this_property": ["r²SCAN relaxation in a fixed cell, 5 runs (11 atoms, 147 k-points): from 11 s (1 step) to 23 s (4 steps) on 16 vCPUs (AMD EPYC), summing to 87 s.", "r²SCAN single point with band energies, 3 runs (11 atoms, 5×5×5 k-mesh, bands at 33 k-points): 32 to 35 s each on 4 vCPUs (AMD EPYC), summing to 1.7 min.", "Together these used 30 vCPU-minutes."]}}